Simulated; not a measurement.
{"conductor": "TaN (WC type)", "boundary": "(50-51) twin boundary", "disorientation_deg": 20, "series": ["The resistance of grain boundaries in TaN (WC type): twins by 180° on planes through [1-210]", "The resistance of the (50-51) twin boundary in WC type conductors"], "method": "Landauer transmission at zero bias between two semi-infinite perfect crystals, from plane-wave PAW DFT in our DFT code, in r²SCAN, PBEsol and LAK (the meta-GGA of Lebeda, Aschebrock and Kümmel), all on one structure. The junction's potential comes from a slab of 272 atoms, with about 25 Å or more of each crystal, k-points that span 57 Å or more, Fermi–Dirac occupations at 300 K and no search for lower electronic states. Each crystal's potential comes from a bulk run of its own. The plane waves fade out smoothly around 510 eV in r²SCAN, 480 eV in PBEsol and 570 eV in LAK. The conductance per area, G, is averaged over the electrons' energies at 300 K, with the atoms at rest, and is summed over 1,164 inequivalent k-points in r²SCAN, which the program refined. With G₁ and G₂ the perfect crystals' ballistic conductances, the specific resistance is 1/G − (1/G₁ + 1/G₂)/2, a formula that takes the arriving electrons' directions to be randomised. 1 fΩ m² is 10⁻¹⁵ Ω m². In r²SCAN, PBEsol and LAK we left out the program's second self-consistent run, at 300 K and on refined k-points.", "structure_found_by": "The clean boundary is flat, ordered and at 0 K. 3,438 trials on interatomic potentials, ranked by the learned potential PET-MAD, proposed its forms, at the crystal's own composition. r²SCAN relaxed the best in a periodic bicrystal, whose boundaries are about 12 Å apart, and this is the lowest that ended soundly, or the simplest that ties with it. It was then set between two perfect crystals at r²SCAN's lattice, which were held at the offset of that bicrystal's grains, and r²SCAN relaxed the 18 Å between them again, in a slab with about 7 Å or more of each.", "tests": "On 15 ordered grain boundaries in 11 conductors, 25 Å of each crystal in the slab changed the resistance by at most 0.5%. Relaxing a region about 10 Å thicker around each of those boundaries changed its resistance by at most 2%. As a second code, SIESTA with TBtrans repeated 200 of our smaller ordered boundaries in PBEsol, on the same structures and by the same formula. Of those, 95 had a guest, and 183 were drawn at random. It gave no result on 2 more. Our DFT code's whole resistance differed from SIESTA's by a median 1.3%, and by at most 20%.", "lab_check": "We found no usable measurement of the resistance of a boundary or fault in such a compound. On elemental metals' clean boundaries this method missed its lab check, as in earlier studies, since real polycrystals resisted up to several times as much.", "doubts": ["Some of these results are doubtful; see the notes after them."], "results": {"r²SCAN": {"specific_resistance_fOhm_m2": 90.2, "conductance_per_fOhm_m2": 0.008392, "perfect_crystal's_ballistic_conductance_per_fOhm_m2": 0.0345, "percent_of_channels_reflected": 75.7, "program's_estimate_of_the_k_sum's_error_in_the_conductance_percent": 1.0}, "PBEsol": {"specific_resistance_fOhm_m2": 80.7, "conductance_per_fOhm_m2": 0.00972, "perfect_crystal's_ballistic_conductance_per_fOhm_m2": 0.045, "percent_of_channels_reflected": 78.4, "program's_estimate_of_the_k_sum's_error_in_the_conductance_percent": 0.9}, "LAK": {"specific_resistance_fOhm_m2": 94.4, "conductance_per_fOhm_m2": 0.007725, "perfect_crystal's_ballistic_conductance_per_fOhm_m2": 0.0286, "percent_of_channels_reflected": 73.0, "program's_estimate_of_the_k_sum's_error_in_the_conductance_percent": 1.0}, "PBEsol+SOC": {"no_result": "It ran out of memory."}}, "range_across_methods_as_percent_of_their_mean": 15.6, "resistivity_that_one_such_boundary_across_a_line_every_10_nm_would_add_uOhm_cm": {"r²SCAN": 902, "PBEsol": 807, "LAK": 944}, "copper_calculated_likewise": {"boundary": "Σ5 (210)[001] symmetric tilt boundary", "specific_resistance_fOhm_m2": {"r²SCAN": 0.142, "PBEsol": 0.14, "LAK": 0.146}, "this_boundary's_over_that": {"r²SCAN": 640, "PBEsol": 580, "LAK": 650}}, "the_boundary": {"about": "In r²SCAN, for the clean boundary in the periodic bicrystal. A bond joins unlike atoms within 2.78 Å. An atom is disturbed if its neighbours lie, as a root mean square, over a tenth of the shortest bond from their places in either grain.", "lattice_constants_A": [2.937, 2.937, 2.885], "energy_J_m2": 2.638, "excess_volume_A3_per_A2": 0.4, "repeat's_area_A2": 43.0, "the_boundary's_plane_is": "no mirror or glide plane", "disturbed_atoms_per_nm2": 48.8, "net_bonds_missing_per_nm2": 11.6, "shortest_distances_A": {"bicrystal": {"N–N": 2.58, "N–Ta": 2.07, "Ta–Ta": 2.79}, "bulk": {"N–N": 2.88, "N–Ta": 2.23, "Ta–Ta": 2.88}}}, "its_electrons": {"method": "r²SCAN", "percent_reflected_at_0.15_eV_below_the_Fermi_level_at_it_and_0.15_eV_above": [79, 78, 76], "least_and_most_Bader_charge_e": {"between_the_crystals": {"N": [-1.69, -1.62], "Ta": [1.23, 1.99]}, "in_the_lower_crystal": {"N": -1.66, "Ta": 1.66}}}, "structure": {"repeat_in_the_plane_A": [[2.9365, 0.0, 0.0], [-1.4683, 14.6462, 0.0]], "lower_crystal": {"fills_the_heights_below_A": 3.13, "vectors_A": [[-2.9365, 0.0, 0.0], [-1.4683, -14.6462, 0.0], [0.0, -2.8409, 0.5009]], "atoms_A": [["Ta", 0.0, 7.846, 4.424], ["N", 0.0, 6.72, 6.344]]}, "atoms_between_A": [["N", 1.468, 9.114, 3.329], ["Ta", 0.0, 13.533, 3.418], ["N", 1.468, 6.267, 3.842], ["Ta", 0.0, 10.686, 3.907], ["N", 1.468, 3.429, 4.365], ["Ta", 0.0, 7.836, 4.411], ["N", 1.468, 0.611, 4.857], ["Ta", 0.0, 4.994, 4.94], ["N", 0.0, 12.413, 5.322], ["Ta", 0.0, 2.169, 5.469], ["N", 0.0, 9.559, 5.811], ["Ta", 1.468, 13.981, 5.922], ["N", 0.0, 6.703, 6.339], ["Ta", 1.468, 11.135, 6.392], ["N", 0.0, 3.852, 6.913], ["Ta", 1.468, 8.282, 6.889], ["N", 0.0, 1.056, 7.403], ["Ta", 1.468, 5.425, 7.446], ["N", 1.468, 12.839, 7.799], ["Ta", 1.468, 2.599, 8.056], ["N", 1.468, 10.03, 8.268], ["Ta", 0.0, 14.398, 8.428], ["N", 1.468, 7.184, 8.81], ["Ta", 0.0, 11.591, 8.903], ["Ta", 0.0, 8.785, 9.354], ["N", 1.468, 4.278, 9.465], ["Ta", 0.0, 5.918, 9.906], ["N", 1.468, 1.463, 9.991], ["N", 0.0, 13.22, 10.254], ["N", 0.0, 10.497, 10.704], ["Ta", 0.0, 2.997, 10.736], ["Ta", -1.468, 14.618, 10.944], ["N", 0.0, 7.816, 11.268], ["N", 0.0, 5.037, 11.781], ["Ta", 1.468, 9.463, 11.791], ["Ta", 0.0, 12.132, 12.127], ["Ta", 1.468, 6.547, 12.263], ["N", 0.0, 14.557, 12.471], ["N", 1.468, 2.833, 12.636], ["Ta", 0.0, 1.319, 13.39], ["Ta", 0.0, 4.264, 13.705], ["N", 1.468, 8.576, 13.768], ["N", 1.468, 11.801, 14.123], ["Ta", 0.0, 7.157, 14.549], ["Ta", 0.0, 10.071, 14.619], ["N", 1.468, 14.523, 14.945], ["N", 0.0, 2.659, 15.257], ["Ta", 0.0, 12.979, 15.271], ["N", 0.0, 5.463, 15.764], ["Ta", 1.468, 1.11, 15.903], ["N", 0.0, 8.411, 16.286], ["Ta", 1.468, 3.938, 16.318], ["N", 0.0, 11.231, 16.65], ["Ta", 1.468, 6.779, 16.912], ["Ta", 1.468, 9.674, 17.271], ["N", 0.0, 14.034, 17.275], ["N", 1.468, 2.25, 17.791], ["Ta", 1.468, 12.486, 17.799], ["N", 1.468, 5.068, 18.274], ["Ta", 0.0, 0.668, 18.374], ["N", 1.468, 7.95, 18.766], ["Ta", 0.0, 3.511, 18.852], ["N", 1.468, 10.772, 19.228], ["Ta", 0.0, 6.359, 19.361], ["N", 1.468, 13.593, 19.763], ["Ta", 0.0, 9.212, 19.827], ["N", 0.0, 1.802, 20.279], ["Ta", 0.0, 12.04, 20.332], ["N", 0.0, 4.644, 20.769], ["Ta", 1.468, 0.229, 20.856], ["N", 0.0, 7.492, 21.263], ["Ta", 1.468, 3.074, 21.356]], "upper_crystal": {"fills_the_heights_above_A": 21.557, "vectors_A": [[2.9365, 0.0, 0.0], [1.4683, 14.6462, 0.0], [0.0, 2.8409, 0.5009]], "atoms_A": [["Ta", 1.468, 6.801, 16.84], ["N", 1.468, 7.927, 18.76]]}}, "notes_on_the_results": {"doubts": ["Few or none of the search's random starts led straight to this form, so a lower one may well exist.", "In r²SCAN, PBEsol and LAK: a crystal has few channels. ", "In the transmission's longer slab r²SCAN leaves a force of 0.15 eV/Å on a relaxed atom."]}, "run_times": ["r²SCAN relaxation between two leads, in our DFT code (128 atoms): 366 s on 32 vCPUs (AMD EPYC).", "r²SCAN transmission in our DFT code, in which at least one calculation stopped for want of memory: 182 s on 32 vCPUs (AMD EPYC).", "r²SCAN transmission in our DFT code (272 atoms): 830 s on one H100.", "PBEsol transmission in our DFT code, in which at least one calculation stopped for want of memory: 351 s on 32 vCPUs (Intel Xeon).", "PBEsol transmission in our DFT code (272 atoms): 1,152 s on one H100.", "LAK transmission in our DFT code, in which at least one calculation stopped for want of memory: 4 s on 32 vCPUs (AMD EPYC).", "LAK transmission in our DFT code (272 atoms): 858 s on one H100.", "transmission in our DFT code, with no result as it ran out of memory, 3 runs: 42 to 53 s each on one H100.", "PBEsol+SOC transmission in our DFT code, in which at least one calculation stopped for want of memory, 3 runs: 3 to 7 s each on 32 vCPUs (AMD EPYC, AMD EPYC 9755, Intel Xeon)."]}